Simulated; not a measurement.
{"formula": "Co5Sn7", "space_group": "I4mm", "property": "surface energy and work function", "of": {"face": "(1 0 0)", "terminations": ["2 Sn, with Co at 0.16 Å beneath it as cut", "Co3Sn3, with 2 Sn at 1.77 Å beneath it as cut"]}, "method": {"name": "r²SCAN on a slab", "program": "dft", "known_error": "In our r²SCAN tests on four faces of Fe and Ni, work functions were 0.25 to 1.0 eV too low, and Fe's mean surface energy matched measurement; other magnets' are untested."}, "notes": ["The slab was started in the crystal's magnetic order, and no other was tried at the face.", "The surface stress is rough: in our test on one face of a metal, it went from 0.8 to 1.9 N/m with the mesh and the thickness.", "The moments are sizes, for each element's outermost atoms, however deep those lie. Each is within a sphere whose radius is about 0.4 of its atom's shortest bond, so a change in that bond at the face changes the value by that alone.", "The cut breaks 17.5 Co–Sn (2.50 to 2.79 Å), 7.8 Sn–Sn (3.01 Å) and 5.8 Co–Co (2.72 to 2.74 Å) bonds per nm², for the two new faces together.", "The slab's two sides differ, so its energy and stress are their means, and any pair of numbers is in the order of the terminations.", "The slab is bare and stoichiometric. A learned potential (PET-OMat) chose its cut and starting positions, from which r²SCAN relaxed it, with its middle held. A reconstruction may have been missed, and no other thickness was tried.", "The values leave out spin–orbit coupling.", "The remaining notes are on the crystal's structure and ground state.", "r²SCAN puts the magnetic metals Cr, Fe and Co too low in energy beside many of their compounds, so one that has been made can seem unstable, most of all where that element is among its competing phases. r²SCAN puts grey tin, the reference for Sn, about 0.1 eV per atom too far below white tin, the metal (against the real difference in Mehl et al., arXiv:2010.07168). So a metal's formation energy can be about 0.1 eV too high for each Sn atom, as our fit to measured intermetallics also finds, with a wide scatter. That changes its energy above the hull only where elemental Sn is a competing phase.", "r²SCAN can give a metal moments that are too large, or that the real one lacks, and can choose the wrong order."], "values": {"mean_surface_energy_J_per_m2": 0.98, "work_function_eV": [4.39, 4.4], "mean_tensile_surface_stress_averaged_over_directions_N_per_m": 1.3, "outer_atoms_move_out_from_slab_middle_A": [{"Sn": 0.04}, {"Co": -0.08, "Sn": {"least": 0.09, "greatest": 0.31}}], "moment_within_spheres_of_topmost_atoms_μB": [{"Co": 1.14}, {"Co": 1.75}], "their_moment_within_spheres_in_the_crystal_μB": [{"Co": 0.86}, {"Co": {"least": 0.5, "greatest": 0.86}}]}, "structure": {"cell": {"a": 8.245, "c": 6.248}, "sites": [["Co", "2a", 0, 0, 0], ["Co", "8d", 0.2335, 0, 0.3111], ["Sn", "2a", 0, 0, 0.5974], ["Sn", "4b", 0, 0.5, 0.0859], ["Sn", "8c", 0.2142, 0.2142, 0.986]], "relaxed_in": "r²SCAN", "starting_structure": "a calculated one from the Alexandria database", "slab": {"atoms": 48, "thickness_A": 16.5, "surface_cell": {"a": 6.25, "b": 8.24, "gamma": 90.0}}}, "ground_state": {"method": "r²SCAN", "program": "dft", "energy_above_hull_meV_per_atom": 80, "magnetic_order": "antiferromagnetic"}, "run_times": {"this_property": ["The learned potential PET-OMat, first guess at the structure, which DFT may not use (24 atoms): 7 s on 4 vCPUs (Intel Xeon).", "The learned potential PET-OMat, screening and relaxations of candidate slabs, 4 runs (at most 96 atoms): from 50 s (1 face) to 3.2 min (8 faces) on 16 vCPUs (AMD EPYC), summing to 6.4 min.", "r²SCAN relaxation in a fixed cell, 6 runs (spin-polarised, cell with vacuum): from 4.7 min (48 atoms, 24 k-points, 7 steps) to 28 min (96 atoms, 15 k-points, 7 steps) on 16 vCPUs (AMD EPYC), summing to 71 min.", "r²SCAN single point, 10 runs (spin-polarised): from 2.9 min (24 atoms, 504 k-points) to 17 min (96 atoms, 35 k-points, cell with vacuum) on 16 vCPUs (AMD EPYC), summing to 73 min.", "Together these used 40 vCPU-hours.", "These runs were for 6 cuts of its faces together."]}}